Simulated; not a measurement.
{"formula": "Mg2Ta2VO8", "space_group": "C2/c", "property": "refractive index and optical absorption", "method": {"name": "r²SCAN+U by independent particles, moved to HSE06's gap, without excitons, local fields, phonons or spin–orbit coupling", "program": "dft", "known_error": "We have no test on magnets, and in our tests on 54 other crystals with direct gaps over 1.2 eV, it missed the refractive index measured below the gap by 3% on average."}, "notes": ["In a magnet one shift for all transitions is crude, and those within an ion's own shell, which colour many such crystals, are missing.", "The onsets share the error of HSE06's gap. In our tests on seven magnetic oxides of Ti or V, HSE06's gap was 0.9 to 2.2 eV wider than the measured one.", "Coordinates of k are in the reciprocal axes of the conventional cell.", "The remaining notes are on the crystal's structure and ground state.", "In our tests on oxides, the gap in r²SCAN with a U missed measured ones by 0.5 eV on average, and was about as often too wide as too narrow.", "r²SCAN+U can choose the wrong magnetic order, or give one to a crystal that really has none."], "structure": {"cell": {"a": 19.021, "b": 5.955, "c": 5.157, "beta": 89.65}, "sites": [["Mg", "8f", 0.2279, 0.1419, 0.2462], ["Ta", "8f", 0.1167, 0.3355, 0.7472], ["V", "4e", 0, 0.1418, 0.25], ["O", "8f", 0.0602, 0.1257, 0.5941], ["O", "8f", 0.0717, 0.3897, 0.0831], ["O", "8f", 0.1869, 0.397, 0.4564], ["O", "8f", 0.1914, 0.1459, 0.8834]], "relaxed_in": "r²SCAN+U (U = 1 eV on V)", "starting_structure": "a calculated one from the Materials Project"}, "values": {"refractive_index_at_long_wavelengths": 2.06, "electronic_permittivity": 4.24, "refractive_index_at_589_nm": 2.15, "refractive_index_at_589_nm_by_polarisation": {"along b": 2.15, "at 42° from a": 2.15, "at 41° from c": 2.17}, "birefringence_at_long_wavelengths": 0.036, "birefringence_at_589_nm": 0.024, "abbe_number": null, "onset_of_direct_absorption_at_1_per_μm_eV": 2.66, "onset_above_band_gap_eV": 0.1, "onset_of_direct_absorption_at_10_per_μm_eV": 2.96, "direct_absorption_at_589_nm_per_μm": 0, "efficiency_of_an_ideal_solar_cell_0.5_μm_thick_by_direct_absorption_percent": 9.5}, "ground_state": {"method": "r²SCAN+U", "program": "dft", "energy_above_hull_meV_per_atom": 10, "magnetic_order": "antiferromagnetic"}, "notes_on_the_results": {"notes": ["Every transition is moved up by 0.84 eV, which makes the least direct gap 2.60 eV, as in HSE06. The band gap in HSE06 is 2.56 eV, and without phonons nothing is absorbed between the two.", "The transition across r²SCAN+U's least direct gap, at the zone-boundary point k = (0.5, 0.5, 0.5), is weak: its Kane energy 2|p|²/m is 0.02 eV, as a mean over polarisations. No transition at that point up to 3.0 eV higher has a mean Kane energy of 1 eV.", "Some polarisation reaches 1 per μm at 2.60 eV, and at 2.71 eV all of them do, a spread of 0.10 eV.", "Up to 10 eV, the mean ε₂, smoothed, has peaks of 1.4 at 3.0 eV, 1.5 at 3.5 eV, 0.46 at 5.7 eV and 5.3 at 7.5 eV.", "The mean index rises by 0.1450 from 656 to 486 nm, for an Abbe number of 8.0, which doesn't count, since the crystal absorbs at or near those wavelengths.", "Sunlight (AM1.5G) offers 5.5 mA/cm² above the band gap of 2.56 eV, of which a film 500 nm thick on a mirror, with no reflection at its front, absorbs 4.6. With only the radiative loss of a perfect absorber with that gap, a film's efficiency would be 9.5%."]}, "run_times": {"this_property": ["HSE06 single point with band energies (26 atoms, 24 k-points, bands at 4 k-points, spin-polarised): 11 min on 16 vCPUs (Intel Xeon).", "r²SCAN+U single point with independent-particle optics, 2 runs (26 atoms, 160 k-points, spin-polarised): 2.0 min (1 k-point for the optics, 66 empty bands) and 39 min (98 empty bands) on 16 vCPUs (AMD EPYC).", "Together these used 14 vCPU-hours."]}}